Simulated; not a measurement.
{"material": "amorphous SiO₂/largely crystalline HfO₂ with an oxide layer of 50% Nb and 50% Zr", "family": "dipole layers between amorphous silica and largely crystalline hafnia", "design": {"dopant": "Nb", "codopant": "Zr", "share": 50}, "added_cations_1e14_per_cm2": {"Nb": 3.63, "Zr": 3.63}, "method": "Learned potentials made this structure. NEP89 quenched the two films, and PET-MAD relaxed them, and then, with every mass set to 25 u, melted the middle of the stack at 5000 K, held it at 3200 K for 4.5 ps, cooled it to 1400 K in 9 ps and then to 100 K, and relaxed it. r²SCAN at 500 eV (PAW, Γ point, dipole correction) then relaxed it for up to 12 steps, towards 0.12 eV/Å. Atoms tagged 0 stayed where the potentials put them, and those tagged 2 moved as one body. The undoped stacks' and crystalline oxides' values were calculated beforehand in the DFT code, with the same PAW files. A threshold shift is the vacuum step of a blank, which is the same stack with a layer of HfO₂, less this stack's.", "check_against_measurements": "This method missed its check: for six elements, differences between mean shifts were 0.32 V off, where 0.25 was allowed and predicting no change gives 0.44. That supports a large change's direction, and not its size. The other quantities are unchecked. No measured shift was compared for Nb. No measured shift was compared for Zr.", "limits": "There is no silicon channel, gate metal or fixed charge, and the layer was put at the interface by hand. The potentials have no explicit long-range electrostatics. PET-MAD's energies favour large dipoles more than r²SCAN's do, so it probably exaggerates differences between layers. The slab's free faces can set its gap. The melt's height is fixed by an assumed volume for each oxide, which the added thickness mostly repeats.", "note": "This is one small glass. Its step scatters from glass to glass by 0.6 to 1.2 V, depending on the layer, so only the mean of many is a prediction. A state's shares are as the DFT code divides it among the atoms, and another division would give other shares.", "zero_of_the_shifts": "The blank only adds HfO₂ to HfO₂, which should shift nothing, yet its vacuum step lies 0.26 ± 0.05 V from that of the stack with no layer, for an unknown cause. So the zero of these shifts is unsure by about that much, and those from the blank were mostly more negative than the measured ones. This layer's mean shift is negative from the blank and positive from the stack with no layer, so the calculation doesn't show which way it moves a threshold.", "threshold_shift_of_all_cells_V": {"mean": -0.132, "standard_error": 0.067, "cells": 126, "mean_from_the_stack_with_no_layer": 0.133}, "r2SCAN": {"vacuum_step_hafnia_less_silica_eV": -1.814, "slab_gap_eV": 3.221, "highest_filled_state_shares": {"O": 0.94, "Si": 0.01, "Hf": 0.03, "Nb": 0.01, "Zr": 0.01}, "lowest_empty_state_shares": {"O": 0.33, "Si": 0.0, "Hf": 0.04, "Nb": 0.59, "Zr": 0.03}, "threshold_shift_V": -0.008, "largest_force_left_eV_per_angstrom": 0.101, "dopants": {"Nb": {"effective_coordination_number": 5.22, "oxygen_bond_angstrom": 1.963, "share_of_its_oxygens_on_Si": 0.05, "share_of_its_oxygens_on_Hf": 0.76}, "Zr": {"effective_coordination_number": 4.99, "oxygen_bond_angstrom": 2.055, "share_of_its_oxygens_on_Si": 0.2, "share_of_its_oxygens_on_Hf": 0.65}}, "Si_O_Si_bridges": 43, "oxygens_on_one_Si": 10, "O_O_bonds": 0}, "structure_from_the_learned_potentials": {"cell_angstrom": [10.5, 10.5, 29.0], "elements": "O O Si O O O O O O Si Si Si Si O O Si O Si O O O Si Si O O Si O O Si O O O O Si O Si Si O O Si O O O O O O O O Si O O O Si O O O O Si Si Si Si O Si Si O O O O O Si O O Hf O O Hf O Hf Hf O O O Hf Hf O O Hf O Hf O Hf O O O Hf O Hf O O O O O Hf O O O O O O O O O O O O O O O O Hf O O Hf Hf O O O Hf O O Hf Hf O O O Hf O O Hf Hf O Hf Hf Hf Nb O Nb O O O Zr O O O O Nb O O Zr O Zr O Nb O O O O O Zr O", "tags": "11001001010010001110111011101010100111100110100101100101011000010011101021212121212121112222221211111221222211121111211111121122221122221221212211111111111111111111111111", "positions_angstrom": [[8.425, 3.214, 12.248], [4.242, 8.449, 9.698], [0.344, 5.976, 6.014], [9.718, 9.804, 5.203], [2.914, 3.91, 11.677], [4.152, 6.838, 7.701], [7.251, 0.693, 5.087], [0.486, 3.079, 12.407], [0.529, 8.757, 7.322], [6.76, 10.186, 11.118], [0.458, 9.596, 8.694], [3.5, 6.407, 6.274], [3.696, 5.344, 11.374], [6.832, 5.11, 6.564], [0.654, 3.058, 7.746], [5.507, 4.121, 6.433], [6.814, 10.385, 9.533], [9.251, 8.595, 10.977], [7.79, 5.484, 8.944], [6.113, 8.684, 7.707], [1.892, 2.168, 9.965], [5.279, 3.584, 9.556], [8.435, 5.81, 10.403], [4.323, 5.068, 5.817], [10.153, 8.446, 12.309], [2.025, 8.898, 16.319], [5.93, 2.801, 12.965], [5.189, 3.599, 7.941], [0.595, 2.083, 9.047], [5.562, 2.706, 5.561], [7.292, 5.872, 11.541], [8.28, 10.356, 7.29], [7.376, 1.016, 11.747], [6.818, 10.139, 7.974], [4.544, 0.043, 5.171], [3.061, 2.407, 11.027], [3.862, 10.24, 12.431], [5.27, 10.048, 11.669], [9.739, 9.6, 9.79], [5.759, 1.071, 5.724], [3.595, 9.379, 7.321], [2.755, 6.61, 10.897], [6.691, 3.23, 10.311], [9.48, 6.137, 6.944], [4.388, 2.352, 10.115], [8.721, 3.647, 7.295], [3.735, 7.748, 5.312], [1.647, 8.829, 9.574], [0.486, 8.895, 5.687], [9.861, 2.35, 10.071], [9.162, 7.216, 10.176], [1.92, 6.02, 6.492], [4.563, 8.34, 8.125], [9.692, 4.835, 10.76], [1.916, 9.595, 5.243], [4.697, 4.987, 10.135], [0.292, 7.362, 5.118], [2.827, 8.21, 10.499], [7.035, 2.573, 11.766], [8.717, 0.44, 5.819], [3.476, 9.358, 5.693], [0.119, 4.393, 5.536], [10.071, 3.192, 6.53], [9.784, 3.341, 11.371], [9.642, 1.796, 5.817], [0.574, 0.648, 8.318], [2.891, 9.068, 11.876], [1.114, 8.67, 15.047], [4.331, 1.89, 15.776], [8.234, 5.179, 7.431], [7.745, 8.973, 11.507], [5.866, 0.78, 7.32], [6.58, 6.002, 22.386], [3.25, 5.293, 16.832], [4.832, 7.116, 22.095], [6.723, 7.585, 17.808], [6.579, 4.629, 23.858], [5.069, 4.812, 19.765], [1.333, 3.338, 23.486], [6.553, 0.895, 15.109], [3.082, 4.629, 23.857], [2.84, 10.253, 16.505], [8.332, 8.589, 23.482], [1.017, 3.842, 14.148], [1.334, 9.844, 21.899], [8.565, 8.899, 17.792], [8.432, 4.694, 19.66], [10.076, 3.284, 19.424], [3.08, 6.002, 22.384], [3.081, 9.879, 23.858], [10.081, 0.756, 22.382], [10.081, 4.632, 23.859], [3.082, 2.188, 23.913], [6.582, 7.438, 23.911], [10.08, 7.325, 18.346], [1.333, 4.593, 21.902], [4.716, 10.394, 15.825], [7.2, 4.272, 14.712], [8.858, 9.506, 14.855], [2.003, 5.512, 14.125], [1.387, 2.903, 15.968], [8.33, 4.594, 21.903], [8.332, 3.338, 23.486], [10.086, 5.784, 20.273], [10.082, 2.19, 23.91], [3.08, 7.438, 23.909], [4.832, 1.867, 22.096], [10.082, 7.441, 23.91], [7.922, 0.838, 18.292], [4.544, 4.154, 15.099], [4.502, 5.678, 12.738], [8.33, 9.843, 21.898], [5.045, 6.443, 18.446], [10.028, 0.523, 20.316], [8.297, 6.462, 18.632], [3.325, 8.52, 19.392], [8.331, 7.118, 22.094], [7.026, 6.091, 16.486], [6.694, 5.758, 20.357], [3.772, 6.053, 14.9], [6.493, 8.726, 19.521], [6.819, 3.386, 19.688], [1.225, 10.038, 19.674], [6.581, 0.753, 22.386], [1.197, 6.054, 18.423], [3.127, 5.524, 20.094], [10.081, 9.882, 23.852], [1.332, 8.588, 23.482], [4.831, 9.84, 21.901], [1.333, 1.87, 22.095], [8.332, 9.899, 19.729], [1.19, 4.542, 19.795], [4.832, 4.591, 21.9], [6.582, 2.188, 23.912], [6.582, 9.879, 23.857], [4.832, 8.586, 23.484], [10.143, 8.627, 19.843], [8.331, 1.869, 22.094], [3.081, 0.753, 22.386], [3.042, 6.894, 18.239], [1.331, 7.118, 22.094], [4.754, 9.883, 19.807], [10.08, 6.004, 22.386], [4.832, 3.337, 23.484], [5.963, 2.811, 14.913], [0.792, 0.892, 18.193], [6.322, 1.948, 18.512], [9.453, 1.554, 16.352], [4.596, 3.267, 18.526], [5.026, 0.561, 18.125], [9.892, 8.018, 14.234], [3.183, 1.218, 12.134], [6.223, 9.171, 16.586], [4.129, 10.049, 14.001], [8.392, 6.621, 14.105], [8.65, 5.345, 15.946], [9.097, 4.21, 17.42], [5.456, 7.021, 14.534], [6.634, 5.89, 13.43], [1.26, 8.609, 17.774], [8.04, 10.48, 16.284], [9.822, 6.836, 16.278], [0.082, 2.433, 17.526], [6.499, 0.66, 20.296], [6.643, 2.724, 16.872], [3.007, 0.465, 20.269], [3.208, 7.71, 16.298], [1.888, 3.311, 18.39], [3.306, 3.323, 16.897], [9.824, 4.408, 14.721]]}, "structure_after_r2SCAN": {"cell_angstrom": [10.5, 10.5, 29.0], "elements": "O O Si O O O O O O Si Si Si Si O O Si O Si O O O Si Si O O Si O O Si O O O O Si O Si Si O O Si O O O O O O O O Si O O O Si O O O O Si Si Si Si O Si Si O O O O O Si O O Hf O O Hf O Hf Hf O O O Hf Hf O O Hf O Hf O Hf O O O Hf O Hf O O O O O Hf O O O O O O O O O O O O O O O O Hf O O Hf Hf O O O Hf O O Hf Hf O O O Hf O O Hf Hf O Hf Hf Hf Nb O Nb O O O Zr O O O O Nb O O Zr O Zr O Nb O O O O O Zr O", "tags": "11001001010010001110111011101010100111100110100101100101011000010011101021212121212121112222221211111221222211121111211111121122221122221221212211111111111111111111111111", "positions_angstrom": [[8.504, 3.212, 12.222], [4.23, 8.493, 9.694], [0.344, 5.976, 6.014], [9.718, 9.804, 5.203], [3.018, 4.05, 11.74], [4.152, 6.838, 7.701], [7.251, 0.693, 5.087], [0.565, 3.318, 12.327], [0.529, 8.757, 7.322], [6.724, 10.273, 11.106], [0.458, 9.596, 8.694], [3.5, 6.407, 6.274], [3.777, 5.488, 11.327], [6.832, 5.11, 6.564], [0.654, 3.058, 7.746], [5.507, 4.121, 6.433], [6.813, 10.437, 9.526], [9.244, 8.718, 10.919], [7.797, 5.623, 8.903], [6.113, 8.684, 7.707], [1.952, 2.374, 9.897], [5.332, 3.66, 9.542], [8.472, 5.868, 10.355], [4.323, 5.068, 5.817], [10.269, 8.898, 12.143], [2.12, 9.709, 16.102], [5.957, 3.156, 12.816], [5.189, 3.599, 7.941], [0.636, 2.089, 9.038], [5.562, 2.706, 5.561], [7.315, 5.952, 11.46], [8.28, 10.356, 7.29], [7.26, 1.122, 11.761], [6.818, 10.139, 7.974], [4.544, 0.043, 5.171], [3.085, 2.549, 11.013], [3.835, 10.359, 12.381], [5.236, 10.082, 11.632], [9.625, 9.608, 9.628], [5.759, 1.071, 5.724], [3.595, 9.379, 7.321], [2.733, 6.66, 10.827], [6.786, 3.32, 10.217], [9.48, 6.137, 6.944], [4.458, 2.458, 10.179], [8.721, 3.647, 7.295], [3.735, 7.748, 5.312], [1.618, 8.894, 9.628], [0.486, 8.895, 5.687], [9.922, 2.278, 10.102], [9.287, 7.242, 10.322], [1.92, 6.02, 6.492], [4.563, 8.34, 8.125], [9.671, 4.807, 10.597], [1.916, 9.595, 5.243], [4.748, 5.071, 10.093], [0.292, 7.362, 5.118], [2.825, 8.267, 10.509], [7.073, 2.709, 11.702], [8.717, 0.44, 5.819], [3.476, 9.358, 5.693], [0.119, 4.393, 5.536], [10.071, 3.192, 6.53], [9.826, 3.371, 11.31], [9.642, 1.796, 5.817], [0.574, 0.648, 8.318], [2.914, 9.097, 11.915], [1.161, 9.628, 14.848], [4.39, 2.572, 15.479], [8.234, 5.179, 7.431], [7.716, 9.035, 11.488], [5.866, 0.78, 7.32], [6.688, 6.826, 22.076], [3.324, 6.01, 16.573], [4.939, 7.94, 21.784], [6.83, 8.296, 17.546], [6.686, 5.453, 23.548], [5.184, 5.586, 19.46], [1.44, 4.162, 23.176], [6.636, 1.567, 14.948], [3.19, 5.453, 23.546], [2.995, 11.0, 16.419], [8.439, 9.413, 23.171], [1.075, 4.459, 13.858], [1.442, 10.668, 21.589], [8.684, 9.634, 17.511], [8.551, 5.457, 19.393], [10.159, 4.102, 19.153], [3.188, 6.826, 22.073], [3.188, 10.703, 23.548], [10.189, 1.58, 22.072], [10.189, 5.456, 23.548], [3.189, 3.012, 23.602], [6.689, 8.262, 23.6], [10.191, 8.104, 18.091], [1.44, 5.417, 21.592], [4.838, 11.077, 15.622], [7.228, 4.993, 14.396], [8.872, 10.167, 14.543], [2.052, 6.148, 13.815], [1.492, 3.627, 15.677], [8.437, 5.418, 21.593], [8.439, 4.162, 23.175], [10.189, 6.605, 19.971], [10.189, 3.014, 23.6], [3.188, 8.262, 23.598], [4.939, 2.691, 21.785], [10.189, 8.265, 23.599], [8.052, 1.613, 17.991], [4.628, 4.846, 14.942], [4.603, 6.032, 12.601], [8.437, 10.667, 21.588], [5.163, 7.164, 18.108], [10.128, 1.337, 20.014], [8.435, 7.127, 18.238], [3.509, 9.258, 19.068], [8.438, 7.942, 21.784], [7.134, 6.908, 16.088], [6.797, 6.581, 20.04], [3.796, 6.716, 14.604], [6.621, 9.513, 19.239], [6.926, 4.185, 19.395], [1.31, 10.854, 19.355], [6.688, 1.577, 22.075], [1.299, 6.826, 18.127], [3.238, 6.293, 19.788], [10.188, 10.706, 23.541], [1.44, 9.412, 23.172], [4.938, 10.664, 21.59], [1.44, 2.694, 21.785], [8.445, 10.677, 19.425], [1.295, 5.319, 19.484], [4.94, 5.415, 21.59], [6.69, 3.012, 23.601], [6.689, 10.703, 23.546], [4.939, 9.41, 23.174], [10.221, 9.423, 19.58], [8.438, 2.693, 21.784], [3.188, 1.577, 22.076], [3.152, 7.627, 17.924], [1.438, 7.942, 21.783], [4.86, 10.651, 19.499], [10.188, 6.828, 22.076], [4.94, 4.161, 23.174], [6.033, 3.508, 14.695], [0.843, 1.678, 17.89], [6.442, 2.715, 18.243], [9.579, 2.271, 15.998], [4.699, 4.004, 18.267], [5.161, 1.331, 17.836], [10.038, 8.709, 14.087], [3.118, 1.289, 12.026], [6.311, 9.849, 16.369], [4.128, 10.39, 13.953], [8.526, 7.295, 13.857], [8.758, 6.081, 15.641], [9.201, 4.857, 17.057], [5.385, 7.782, 14.177], [6.715, 6.659, 13.225], [1.334, 9.408, 17.548], [8.172, 11.194, 15.993], [9.998, 7.531, 15.998], [0.142, 3.216, 17.179], [6.606, 1.483, 19.991], [6.766, 3.487, 16.594], [3.11, 1.248, 19.948], [3.19, 8.429, 16.01], [1.954, 4.071, 18.094], [3.412, 4.027, 16.628], [9.892, 5.105, 14.396]]}, "run_times": ["melt and quench of 2 cells with the learned potential PET-MAD, 64 runs (170 atoms): 2,002 to 7,638 s each on 4 vCPUs (AMD EPYC, Intel Xeon).", "r²SCAN relaxation, 128 runs (170 atoms): 120 to 1,322 s each on 16 vCPUs (AMD EPYC, Intel Xeon).", "HSE06 single point, 4 runs (170 atoms): 693 to 792 s each on 16 vCPUs (AMD EPYC)."]}